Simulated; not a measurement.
{"formula": "CaMg5Pd6", "space_group": "P2/m", "property": "electric field gradients and quadrupole couplings", "method": {"name": "r²SCAN", "program": "our DFT code", "known_error": "In our tests on 74 crystals, 83 quadrupole couplings of various elements lay typically 10% from the measured ones, and within 25% four times in five, though small ones can be far off."}, "notes": ["The gradients are for atoms at rest. Vzz is the tensor's principal value of largest size. A coupling is the size of eQVzz/h, for the isotope's tabulated quadrupole moment Q (Stone, IAEA, INDC(NDS)-0833, 2021). A site's number counts its element's sites in the structure's order."], "caution": "Some of these results are doubtful; see the notes after them.", "values": {"sites": {"Ca": {"Vzz_1e21_V_per_m2": 0.84, "asymmetry": 0.09, "isotope": "43Ca", "quadrupole_coupling_size_MHz": 0.83, "highest_NQR_line_MHz": 0.178}, "Mg1": {"Vzz_1e21_V_per_m2": -0.26, "asymmetry": 0.51, "Vzz_axis": "at 48° to its shortest bond (to Pd)", "isotope": "25Mg", "quadrupole_coupling_size_MHz": 1.27, "highest_NQR_line_MHz": 0.364}, "Mg2": {"Vzz_1e21_V_per_m2": 0.46, "asymmetry": 0.86, "Vzz_axis": "towards a neighbouring Mg", "isotope": "25Mg", "quadrupole_coupling_size_MHz": 2.22, "highest_NQR_line_MHz": 0.6}, "Mg3": {"Vzz_1e21_V_per_m2": 0.33, "asymmetry": 0.26, "Vzz_axis": "at 58° to its shortest bond (to Pd)", "isotope": "25Mg", "quadrupole_coupling_size_MHz": 1.58, "highest_NQR_line_MHz": 0.468}, "Pd1": {"Vzz_1e21_V_per_m2": -4.23, "asymmetry": 0.33, "isotope": "105Pd", "quadrupole_coupling_size_MHz": 67.6, "highest_NQR_line_MHz": 19.9}, "Pd2": {"Vzz_1e21_V_per_m2": 3.13, "asymmetry": 0.54, "isotope": "105Pd", "quadrupole_coupling_size_MHz": 50.0, "highest_NQR_line_MHz": 14.3}}}, "structure": {"cell": {"a": 4.473, "b": 6.642, "c": 7.005, "beta": 106.39}, "sites": [["Ca", "1a", 0, 0, 0], ["Mg", "1b", 0, 0.5, 0], ["Mg", "2m", 0.3297, 0, 0.6575], ["Mg", "2n", 0.333, 0.5, 0.6684], ["Pd", "2j", 0.5, 0.2668, 0], ["Pd", "4o", 0.1724, 0.2607, 0.3422]], "relaxed_in": "r²SCAN", "starting_structure": "a calculated one from the Alexandria database"}, "ground_state": {"method": "r²SCAN", "program": "our DFT code", "energy_above_hull_meV_per_atom": 35, "magnetic_order": "none"}, "notes_on_the_results": {"notes": ["At Mg1, a coarser mesh of k-points changes the gradient by 8%.", "At Mg3, a coarser mesh of k-points changes the gradient by 6%.", "The gradient at Pd1 and Pd2 is what is left of large parts that cancel. In our repeats of gradients over 0.3 × 10²¹ V/m² that passed our other checks, our DFT code's and VASP's sizes differed by over a quarter at 3 of 36 sites of Pd and 12 of 55 of Pt.", "At Ca, Pd1 and Pd2, a coarser mesh of k-points may change the gradient by up to a quarter, or by 0.04 × 10²¹ V/m² where it is small.", "Where the asymmetry is near 1, Vzz's sign and axis say little."]}, "run_times": {"this_property": ["Our DFT code, r²SCAN single point with electric field gradients, 2 runs (12 atoms): 20 s (440 k-points) and 37 s (980 k-points) on 16 vCPUs (Intel Xeon)."]}}